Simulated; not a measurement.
{"formula": "AcAg4Cd2", "space_group": "I4/mmm", "property": "orbital make-up of the electronic states", "method": {"name": "r²SCAN, with Löwdin's projections of the states", "program": "our DFT code", "known_error": "In our tests on 61 crystals, our DFT code and VASP agreed within 0.05 eV on a centre and 1 point on a share nine times in ten, but another choice of orbitals often changes a share by 10 to 60% of itself, and typically moves a centre by 0.1 eV, or by 0.3 for an early metal's d and 0.7 for a metal's p."}, "notes": ["Our DFT code projects the states on free atoms' orbitals, made orthogonal by Löwdin's method, and our own script averages over energy, so counts and shares are approximate.", "A shell's centre is the mean energy of the middle 80% of its filled states, over all its element's atoms, and its marks are the means around their 10% and 90% points. Its count includes its share of the bonds, so a formally empty shell has one too.", "In our tests against measurement (in arXiv:1505.05245 and arXiv:2007.11150), r²SCAN put the d states of Zn and Cd 1.6 to 3.2 eV too high.", "Energies are from the Fermi level, and states are counted down to −12 eV, or −17 for Ac 6d and Cd 4d. A shell may have gaps between its marks, so its centre is a mean and needn't be a level. Weight in a distant band can pull a mark far out, and the centre too.", "Densities of states are of both spins, and are converged to about 5%, except beside narrow peaks and in dips. Those at the Fermi level are averaged over about 0.1 eV, so beside a steep edge they take in its tail.", "The d shell of Ac is wide enough to take in part of the neighbours' states, so its weight in the filled states and at the Fermi level can be too high.", "The f shell of Ac is empty in the free atom, so its count is mixed in from other states, and its weight in the filled states and at the Fermi level depends much on the projection.", "The values leave out spin–orbit coupling."], "caution": "Some of these results are doubtful; see the notes after them.", "structure": {"cell": {"a": 7.318, "c": 5.668}, "sites": [["Ac", "2a", 0, 0, 0], ["Ag", "8h", 0.3092, 0.3092, 0], ["Cd", "4d", 0, 0.5, 0.25]], "relaxed_in": "r²SCAN", "starting_structure": "a calculated one from the Alexandria database"}, "values": {"filled_shells": {"Ac 6d": {"electrons_per_atom": 2.8, "centre_eV": -2.46, "lower_mark_eV": -5.9, "upper_mark_eV": -0.3}, "Ac 5f": {"electrons_per_atom": 0.5, "centre_eV": -2.81, "lower_mark_eV": -6.0, "upper_mark_eV": -0.3}, "Ag 4d": {"electrons_per_atom": 9.8, "centre_eV": -5.07, "lower_mark_eV": -5.9, "upper_mark_eV": -4.2}, "Cd 4d": {"electrons_per_atom": 10.0, "centre_eV": -9.23, "lower_mark_eV": -9.7, "upper_mark_eV": -8.8}}, "states_at_the_fermi_level_per_eV_per_atom": 0.47, "mean_states_per_eV_per_atom_in_ranges_from_the_fermi_level": {"−1.5 to 0 eV": 0.36, "−0.3 to 0 eV": 0.41, "0 to 0.3 eV": 0.44, "0 to 1.5 eV": 0.34}, "shares_at_the_fermi_level_percent": {"Ac 6d": 36, "Ac 5f": 7, "Ag 4d": 5, "the rest": 52}, "states_at_the_fermi_level_per_eV_per_atom_of_its_element": {"Ac 6d": 1.18, "Ac 5f": 0.22, "Ag 4d": 0.039, "Cd 4d": 0.008}}, "ground_state": {"method": "r²SCAN", "program": "our DFT code", "energy_above_hull_meV_per_atom": 0, "magnetic_order": "none"}, "notes_on_the_results": {"notes": ["Within 1.5 eV of the Fermi level the density of states, per eV and atom and averaged over about 0.1 eV, is highest (0.47) at −0.05 eV. Within 1.5 eV of the Fermi level it is lowest (0.23) at −1.25 eV.", "The rest of the states lies in shells that aren't named, such as most elements' outer s, or in no orbital, as between the atoms. At the Fermi level it is so large that the named shells are a poor description. Most metals' empty p shells aren't projected on, so their neighbours' counts and shares take in part of that weight."]}, "run_times": {"this_property": ["Our DFT code, r²SCAN single point with density of states (7 atoms, 8×8×8 k-mesh, 15×15×15 k-mesh for the density of states): 34 s on 16 vCPUs (Intel Xeon)."]}}